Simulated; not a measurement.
{"series": "the step X–H + H on an anion → bare X + H₂, in a cell of charge +1 (X is the site's own atom), at the dangling bonds in a stack of SiO₂ on GaN(1-100)", "what_changes": "the site", "about": "These values are gathered from the members' own records, and the series may have further members that aren't given here. A pair of members is compared in the methods that have both. The methods disagree on it if two put it in opposite orders, each by more than any stated margin, and it's otherwise too close to tell if one is within that margin. Signs are counted likewise. A percentage is null where the mean size is within the margin. Agreement between methods doesn't show that they're right.", "quantities": [{"quantity": "the barrier from the start, in eV", "methods_and_checks": ["Plane-wave PAW DFT, with waves that fade out about a cutoff of 510 eV and end at 561, the one k-point (¼, ¼, ¼) and 0.01 eV of Gaussian smearing. A learned potential proposed each route, and r²SCAN and HSE06 each relaxed its ends and its elastic band, unless a member's note says otherwise. The other hybrids are single points on HSE06's path, and the other functionals on r²SCAN's. Each member has its own lowest route, so the partner atoms can differ, as well as what the series changes. A route has a start and an end. Each is this route's own local minimum, with the reactants or the products side by side, and their lowest form can lie well under it. A site alone was relaxed once from the clean stack's structure, with no search for lower forms. Against 10 measured activation energies of H₂'s reaction with dangling bonds and of the H's loss, with zero-point terms, HSE06 was 0.35 eV off on average (16% of their size). That missed our marks, but beat predicting no change between like cases. The others' mean misses were: HISS 0.36 eV (17%), r²SCAN 0.39 eV (18%). At the Si and Ge of a channel, its barriers counted from H₂ in the gas were on average 0.33 eV too low (21%), and its energies to free an H atom 0.48 eV too high (18%). Some of the measured barriers count from H₂ dissolved in the oxide, which could move that first error by 0.1 eV (6%) either way. Those are all in Si, SiGe, SiC or SiO₂, and no other material's, passivant's or step's energy was checked."], "members": [{"member": "a dangling bond on Ga, backed by three N, at H161, 0.7 Å into the GaN from interface 1, GaN(1-100) under SiO₂", "note": "In HSE06 and r²SCAN the end's H₂ is stretched, so it is bound to the site and not free. In r²SCAN the end lies under 0.03 eV below the top, and so is hardly a minimum.", "HSE06": 0.27, "HISS": 0.36, "r²SCAN": 0.21}, {"member": "a dangling bond on Ga, backed by three N, at H163, 0.7 Å into the GaN from interface 2, GaN(1-100) under SiO₂", "note": "In r²SCAN another route's start, with the reactants placed otherwise, lies 0.15 eV under this one's, so the barrier from there is that much higher.", "HSE06": 0.07, "HISS": 0.11, "r²SCAN": 0.03}], "agreement": {"margin": 0.05, "all methods": {"on_each_member's_sign": {"agree": 1, "disagree": 0, "too_close_to_tell": 1}, "on_each_pair's_order": {"agree": 1, "disagree": 0}}, "HISS against HSE06": {"on_each_member's_sign": {"agree": 2, "disagree": 0}, "on_each_pair's_order": {"agree": 1, "disagree": 0}, "mean_difference": 0.065, "mean_absolute_difference_as_percent_of_the_mean_size": 38.2, "mean_absolute_difference_in_changes_between_members_as_percent_of_their_mean_size": 25.0}, "r²SCAN against HSE06": {"on_each_member's_sign": {"agree": 1, "disagree": 0, "too_close_to_tell": 1}, "on_each_pair's_order": {"agree": 1, "disagree": 0}, "mean_difference": -0.05, "mean_absolute_difference_as_percent_of_the_mean_size": 29.4, "mean_absolute_difference_in_changes_between_members_as_percent_of_their_mean_size": 10.0}}}, {"quantity": "the reverse barrier, in eV", "methods_and_checks": ["Plane-wave PAW DFT, with waves that fade out about a cutoff of 510 eV and end at 561, the one k-point (¼, ¼, ¼) and 0.01 eV of Gaussian smearing. A learned potential proposed each route, and r²SCAN and HSE06 each relaxed its ends and its elastic band, unless a member's note says otherwise. The other hybrids are single points on HSE06's path, and the other functionals on r²SCAN's. Each member has its own lowest route, so the partner atoms can differ, as well as what the series changes. A route has a start and an end. Each is this route's own local minimum, with the reactants or the products side by side, and their lowest form can lie well under it. A site alone was relaxed once from the clean stack's structure, with no search for lower forms. Against 10 measured activation energies of H₂'s reaction with dangling bonds and of the H's loss, with zero-point terms, HSE06 was 0.35 eV off on average (16% of their size). That missed our marks, but beat predicting no change between like cases. The others' mean misses were: HISS 0.36 eV (17%), r²SCAN 0.39 eV (18%). At the Si and Ge of a channel, its barriers counted from H₂ in the gas were on average 0.33 eV too low (21%), and its energies to free an H atom 0.48 eV too high (18%). Some of the measured barriers count from H₂ dissolved in the oxide, which could move that first error by 0.1 eV (6%) either way. Those are all in Si, SiGe, SiC or SiO₂, and no other material's, passivant's or step's energy was checked."], "members": [{"member": "a dangling bond on Ga, backed by three N, at H161, 0.7 Å into the GaN from interface 1, GaN(1-100) under SiO₂", "note": "In HSE06 and r²SCAN the end's H₂ is stretched, so it is bound to the site and not free. In r²SCAN the end lies under 0.03 eV below the top, and so is hardly a minimum.", "HSE06": 0.05, "HISS": 0.09, "r²SCAN": 0.03}, {"member": "a dangling bond on Ga, backed by three N, at H163, 0.7 Å into the GaN from interface 2, GaN(1-100) under SiO₂", "note": "In r²SCAN another route's start, with the reactants placed otherwise, lies 0.15 eV under this one's, so the barrier from there is that much higher.", "HSE06": 0.3, "HISS": 0.35, "r²SCAN": 0.28}], "agreement": {"margin": 0.05, "all methods": {"on_each_member's_sign": {"agree": 1, "disagree": 0, "too_close_to_tell": 1}, "on_each_pair's_order": {"agree": 1, "disagree": 0}}, "HISS against HSE06": {"on_each_member's_sign": {"agree": 1, "disagree": 0, "too_close_to_tell": 1}, "on_each_pair's_order": {"agree": 1, "disagree": 0}, "mean_difference": 0.045, "mean_absolute_difference_as_percent_of_the_mean_size": 25.7, "mean_absolute_difference_in_changes_between_members_as_percent_of_their_mean_size": 4.0}, "r²SCAN against HSE06": {"on_each_member's_sign": {"agree": 1, "disagree": 0, "too_close_to_tell": 1}, "on_each_pair's_order": {"agree": 1, "disagree": 0}, "mean_difference": -0.02, "mean_absolute_difference_as_percent_of_the_mean_size": 11.4, "mean_absolute_difference_in_changes_between_members_as_percent_of_their_mean_size": 0.0}}}, {"quantity": "the reaction energy, in eV", "methods_and_checks": ["Plane-wave PAW DFT, with waves that fade out about a cutoff of 510 eV and end at 561, the one k-point (¼, ¼, ¼) and 0.01 eV of Gaussian smearing. A learned potential proposed each route, and r²SCAN and HSE06 each relaxed its ends and its elastic band, unless a member's note says otherwise. The other hybrids are single points on HSE06's path, and the other functionals on r²SCAN's. Each member has its own lowest route, so the partner atoms can differ, as well as what the series changes. A route has a start and an end. Each is this route's own local minimum, with the reactants or the products side by side, and their lowest form can lie well under it. A site alone was relaxed once from the clean stack's structure, with no search for lower forms. Against 10 measured activation energies of H₂'s reaction with dangling bonds and of the H's loss, with zero-point terms, HSE06 was 0.35 eV off on average (16% of their size). That missed our marks, but beat predicting no change between like cases. The others' mean misses were: HISS 0.36 eV (17%), r²SCAN 0.39 eV (18%). At the Si and Ge of a channel, its barriers counted from H₂ in the gas were on average 0.33 eV too low (21%), and its energies to free an H atom 0.48 eV too high (18%). Some of the measured barriers count from H₂ dissolved in the oxide, which could move that first error by 0.1 eV (6%) either way. Those are all in Si, SiGe, SiC or SiO₂, and no other material's, passivant's or step's energy was checked."], "members": [{"member": "a dangling bond on Ga, backed by three N, at H161, 0.7 Å into the GaN from interface 1, GaN(1-100) under SiO₂", "note": "In HSE06 and r²SCAN the end's H₂ is stretched, so it is bound to the site and not free. In r²SCAN the end lies under 0.03 eV below the top, and so is hardly a minimum.", "HSE06": 0.22, "HISS": 0.27, "r²SCAN": 0.19}, {"member": "a dangling bond on Ga, backed by three N, at H163, 0.7 Å into the GaN from interface 2, GaN(1-100) under SiO₂", "note": "In r²SCAN another route's start, with the reactants placed otherwise, lies 0.15 eV under this one's, so the barrier from there is that much higher.", "HSE06": -0.23, "HISS": -0.25, "r²SCAN": -0.26}], "agreement": {"margin": 0.05, "all methods": {"on_each_member's_sign": {"agree": 2, "disagree": 0}, "on_each_pair's_order": {"agree": 1, "disagree": 0}}, "HISS against HSE06": {"on_each_member's_sign": {"agree": 2, "disagree": 0}, "on_each_pair's_order": {"agree": 1, "disagree": 0}, "mean_difference": 0.015, "mean_absolute_difference_as_percent_of_the_mean_size": 15.6, "mean_absolute_difference_in_changes_between_members_as_percent_of_their_mean_size": 15.6}, "r²SCAN against HSE06": {"on_each_member's_sign": {"agree": 2, "disagree": 0}, "on_each_pair's_order": {"agree": 1, "disagree": 0}, "mean_difference": -0.03, "mean_absolute_difference_as_percent_of_the_mean_size": 13.3, "mean_absolute_difference_in_changes_between_members_as_percent_of_their_mean_size": 0.0}}}]}